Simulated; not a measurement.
{"film": "amorphous In–W–Zn oxide (In:W:Zn = 3:1:2)", "defect": "one added H", "series": "Added H atoms in amorphous In–W–Zn oxide (In:W:Zn = 3:1:2), from site to site", "method": "Plane-wave PAW DFT in our DFT code, at the one k-point (¼, ¼, ¼) and at the film's own fixed lattice. r²SCAN found the structures, with the middle of a smooth cutoff at 330 eV in the searches and then at 540 eV. HSE06, DD-PBE0 and HISS are single points at those structures, at 510 eV. DD-PBE0 has 1/ε∞ = 0.254 of exact exchange, by the film's calculated ε∞, and HISS is a double range-separated hybrid. An even number of electrons was relaxed without spin, and then tested for a lower magnetic state in r²SCAN, but in the hybrids' single points only at saddles with a narrow gap, and where W has about a fifth or more of r²SCAN's highest filled level. \"HSE06, relaxed\" is no single point, but has each structure converged again in HSE06. At each charge DFT relaxed starting structures about the site, and for a full shell that stayed there a learned potential proposed more. The lowest form at the site was taken, which needn't be the lowest in the cell. Where hops were searched, it then settled, step by step, into any lower minimum that it reaches with its electrons kept, either over less than 0.2 eV or, if that minimum is no hop away, by a way no higher than its lowest hop. Values are for the settled form unless they say otherwise. No search was made for single electrons on one or two W ions, which r²SCAN may not hold. H was searched throughout one sphere, of radius 3.5 Å about an O, so its forms lie at different places. At +1 it's a hydroxyl. At −1 it was searched as H⁻ on metal, and separately as a hydroxyl beside two electrons that metals trap within 4.2 Å of the H, and a level takes the lower of those in each method unless it says otherwise. That second search mostly began by drawing two metals together as the O between them made way, or by making room for a lone pair on any Sn, Sb or Ge. It had no learned potential, hops or settling, so how fast its form arises is unknown, and charge 0 wasn't started from it. A formation energy has the Fermi level at the conduction edge, counts O from ½O₂ and H from ½H₂ at rest, and has Kumagai and Oba's correction for a charge's images. A level (q/q′) is the Fermi level at which those charges tie. Levels are counted from the same method's conduction edge in the perfect cell, with its atoms at rest, so a negative one is in the gap and a positive one in the band. That edge is at Γ, from a 2×2×2 mesh. Electrons that spread over more than a quarter of the atoms are the band's, and give no value. Atoms' shares and charges, lengths and harmonic wavenumbers are r²SCAN's. A free energy adds the ideal gas and three modes for each atom that comes or goes, and no other change in the film's vibrations or edges. To see whether the glass itself had relaxed, each full shell's form was undone, with any missing O put back in the best of up to 25 holes. A form one hop away wasn't, and may include such a gain. It's the end of one of the lowest few hops, and others may end lower. A metal counts as bonded to O and to H within 2.65 and 2.45 Å for In, 2.55 and 2.25 Å for W and 2.5 and 2.25 Å for Zn. A bond to O is broken or made if it passes that by 0.15 Å on both sides. Coordinates are in Å from the O, the vacant site, the H or the middle of two H.", "film's_making": "The film is modelled by 6 cubic and periodic cells of 155 atoms, with no surface and no hydrogen of their own. They're fully oxidised (In at +3, W at +6, Zn at +2), so no cation dopes them, and they have no carriers. A learned potential cooled each from a melt, at 30 K/ps from 1,900 to 700 K, at no pressure. Its cations began mixed at random, and cells so small can't show whether they would separate. r²SCAN relaxed the cells to zero pressure, though a cube keeps a shear stress, mostly of 1 to 2 GPa, and aged them: it put a vacancy (neutral, and +2) or a proton at each O, or a hydride beside each metal atom, relaxed, undid that and relaxed again, and kept forms that were over 0.04 eV lower with no O–O or metal–metal bond. A wider search can still find lower ones. A sputtered or ALD film isn't made so, and its structure may differ.", "known_errors": "A random sample of defects was repeated, across some tens of amorphous oxides of In or Sn with various other cations. At the same structures, 34 r²SCAN levels differed in VASP by 0.03 eV, and 70 formation energies by 0.05 (root mean squares; 2 and 4% of the gap). From each method's conduction edge, 136 levels lay on average 0.53 eV higher in r²SCAN than in the RPA with G₀W₀'s edge, and 0.38 higher in HSE06 (20 and 14% of G₀W₀'s gap). DD-PBE0's and HISS's differed from the RPA's by 2 and 4% of it (root mean squares), though their gaps are 19 and 23% wider. None of those was a one-electron level, or that of a hydroxyl's own search. At 16 sites in ten oxides with other cations than In, Ga and Zn, about 50% more starts were added to r²SCAN's search for a hydroxyl at −1. Fourteen kept their energy within 0.05 eV. One came out 0.09 eV higher, and one 0.74 lower, which lowers its level by about a third of r²SCAN's gap. The following tests are of the same methods in amorphous In–Ga–Zn oxides. At 34 sites r²SCAN's search was repeated with twice the effort and another seed. Of their 60 forms, 49 kept their energy within 0.05 eV. Seven came out lower, by up to 0.4 eV (about 30% of r²SCAN's gap), and four higher, by up to 0.75. Forms in five compositions were relaxed again in cells eight times as large, in r²SCAN at the lower cutoff and with no new search. Some bare vacancies then gave their electrons to the band, and fell by 0.4 to 1.5 eV (30% of r²SCAN's gap or more), so the small cell can hold forms that a film wouldn't. They were all three neutral ones whose filled level lay within 0.3 eV of the conduction edge, three of 13 from there to 0.7, and seven of nine at +1 within 0.6, but none of 13 deeper forms. With electrons kept at the defect, 39 levels moved by 0.05 eV (root mean square; 4% of that gap), and 81 formation energies by 0.06, but 20 others, in which more than five atoms move over 0.5 Å, by 0.18 (15%). Those tests were made before the hydroxyl was searched at −1. With about twice the starts its energy stayed within 0.05 eV at 17 of 24 sites, fell at six, by up to 0.3 eV (about 25% of r²SCAN's gap), and rose at one, by 0.4. A site then also starts from the whole cell's other minima, which lowered about one in eight, by a median of 0.3 eV and up to 1.2. Others may be missed by as much. In cells eight times as large, 20 forms with two electrons trapped beside one H were relaxed again too. Five of the nine whose filled level lay over r²SCAN's conduction edge or within 0.3 eV of it gave them to the band, but none of 11 deeper ones. With their electrons kept, their levels moved by 0.05 eV (root mean square; 3% of r²SCAN's gap). With the hydroxyl, 13 r²SCAN levels differed in VASP by 0.02 eV (2% of the gap), and 11 lay on average 0.57 eV over the RPA's, HSE06's 0.36 over, DD-PBE0's 0.04 under and HISS's 0.06 over (19, 12, 1 and 2% of G₀W₀'s gap). The correction for images puts its whole charge at the H, which by a model of two point charges lowers its level by about 0.02 eV.", "lab_check": "Nothing that this method gives for defects in this film has been checked against measurements. Against six measured amorphous oxides with Sn or Mg, HSE06's gaps were on average 31% too narrow, and HISS's and DD-PBE0's 12 and 15% off (root mean squares). What follows is of the same method in oxides of In, Ga and Zn alone. We found no measured thermodynamic level or formation energy of this defect in an amorphous film, so those and their trends with composition are unchecked. r²SCAN and HSE06 make H a shallow donor in crystalline ZnO, In₂O₃ and β-Ga₂O₃, as H or muonium is observed to be, while DD-PBE0 and HISS put its (+1/−1) level 0.3 eV under β-Ga₂O₃'s conduction edge. In dense amorphous InGaZnO₄ each method makes the lowest H⁺ stabler than the lowest H⁻ up to the conduction edge, in all eight cells, and in HSE06 no neutral atom was stable at any of 58 sites, as measured carriers and muons imply. A hydroxyl beside two trapped electrons, which was searched after that check, is stabler than the cell's lowest H⁺ at the edge in one of them in DD-PBE0 and HISS, and in none in r²SCAN or HSE06. With no bar set, H⁻'s filled level there (at the 50 or so sites where it stood out from the valence band) was on average 27% shallower in HSE06 than a measured state that grows with H but may be OH's, and 3 to 6% deeper in HISS and DD-PBE0. Five of hydrogen's harmonic wavenumbers in crystalline ZnO and In₂O₃ were 5.3% from measured ones in r²SCAN (root mean square, with the stretches' anharmonicity taken out), which just misses our bar of 5%. HSE06's gap of amorphous InGaZnO₄ is 21% under measured ones, and DD-PBE0's and HISS's are 8 to 9% over.", "cell": {"atoms": "In30 W10 Zn20 O95", "side_Å": 12.61, "film's_density_g/cm³": 6.67}, "site": "cell 3, site 118, an O that was chosen at random, apart from its cell's others", "cell's_gap_eV": {"r²SCAN": 1.84, "HSE06": 2.94, "DD-PBE0": 3.7, "HISS": 3.83, "HSE06, relaxed": 3.01}, "calculated_static_permittivity_in_the_correction": 18.7, "charges": [{"charge": "+1", "starting_structures": "55, of which 11 went to another place or bonding", "hydrogen_is": "a hydroxyl", "hydrogen": [{"nearest_O_Å": 0.971, "next_O_Å": 2.07, "between_those_O_Å": 2.96, "nearest_O's_metals": "W at 2.18 Å (6 O), In at 2.19 Å (6 O)", "Bader_charge_e": 0.58}], "from_the_chosen_site_Å": 2.84, "film's_change": {"furthest_move": "O by 1.11 Å", "move_over_0.5_Å": "7 O, 2 Zn and 1 In", "bonds_broken": "4 In–O and 1 Zn–O", "bonds_made": "3 In–O and 2 Zn–O"}, "atoms_within_3.5_Å_xyz": "H 0.00 0.00 0.00; O 0.31 0.54 -0.74; O -0.90 -1.69 0.79; In 0.08 2.58 0.03; O 1.46 1.59 1.47; O 2.20 -1.40 0.04; O -0.94 0.58 2.43; W 1.91 -0.48 -1.82; O 0.37 -2.03 -1.78; In -1.78 -1.79 -1.20; Zn 2.31 -0.31 1.61; In 0.78 -2.93 0.21; W -0.78 -1.19 2.76; O -2.13 0.01 -2.34; O 1.03 -1.40 2.64; O -2.13 2.63 -0.31; Zn -1.81 1.90 -2.17; O 3.11 0.83 -1.23", "H's_wavenumbers_cm⁻¹": [3625, 1021, 635], "formation_energy_eV": {"r²SCAN": -0.53, "HSE06": -0.3, "DD-PBE0": 0.04, "HISS": 0.11, "HSE06, relaxed": -0.34}, "of_which_the_images'_correction_in_r²SCAN_eV": 0.1}, {"charge": "0", "searched_without": "any start from the hydroxyl beside trapped electrons, which with one electron may be a form too, and the lowest", "starting_structures": "2, of which 1 trapped their charge elsewhere in the film and 1 gave electrons to the conduction band", "no_form": "r²SCAN found none here, and the hybrids weren't tried."}, {"charge": "−1", "searched_as": "H⁻ on metal", "starting_structures": "45, of which 9 went to another place or bonding and 5 gave electrons to the conduction band", "hydrogen_is": "H on metal", "hydrogen": [{"nearest_O_Å": 2.318, "its_metals": "In at 1.84 Å (5 O), In at 2.04 Å (5 O), In at 2.21 Å (5 O)", "Bader_charge_e": -0.46}], "from_the_chosen_site_Å": 1.59, "film's_change": {"furthest_move": "O by 1.17 Å", "move_over_0.5_Å": "5 O, 1 In and 1 Zn", "bonds_broken": "3 In–O and 1 Zn–O", "bonds_made": "3 In–O"}, "atoms_within_3.5_Å_xyz": "H 0.00 0.00 0.00; In 1.78 0.45 -0.17; In -1.87 0.67 -0.46; In -0.09 -0.91 2.01; O -1.54 0.67 1.60; O -1.35 -1.25 -1.44; O 1.73 -1.51 1.15; O 1.36 -0.11 -2.18; O 0.87 2.42 0.29; O 0.99 0.95 2.43; O -0.90 2.09 -1.83; O -1.03 -2.61 0.96; W -0.09 2.38 2.20; W -1.08 -2.92 -0.87; O 0.71 -3.09 -1.06; Zn 2.07 -1.98 -1.97", "H's_wavenumbers_cm⁻¹": [1527, 936, 830], "highest_filled_Kohn–Sham_level_with_over_8%_on_H,_where_near_or_over_the_valence_edge_eV": {"HSE06": -2.7, "DD-PBE0": -3.45, "HISS": -3.46, "HSE06, relaxed": -2.71}, "formation_energy_eV": {"r²SCAN": 0.72, "HSE06": 0.53, "DD-PBE0": 0.18, "HISS": 0.17, "HSE06, relaxed": 0.45}, "of_which_the_images'_correction_in_r²SCAN_eV": 0.07, "a_lower_form_one_hop_away": {"hop": "from H on metal to a hydroxyl", "barrier_in_r²SCAN_eV": 0.7, "formation_energy_eV": {"r²SCAN": -0.08, "HSE06": -0.4, "DD-PBE0": -0.73, "HISS": -0.67, "HSE06, relaxed": -0.46}}}, {"charge": "−1", "searched_as": "a hydroxyl beside two trapped electrons", "starting_structures": "103, of which 18 went to another place or bonding, 40 gave electrons to the conduction band and 7 trapped their charge elsewhere in the film. The structure given was relaxed from a minimum of another search in this cell", "hydrogen_is": "a hydroxyl", "hydrogen": [{"nearest_O_Å": 0.981, "next_O_Å": 1.73, "between_those_O_Å": 2.7, "nearest_O's_metals": "In at 2.21 Å (6 O), In at 2.25 Å (6 O), In at 2.39 Å (6 O)", "Bader_charge_e": 0.6}], "trapped_electrons": {"of_the_highest_filled_level": "In with 4 O has 22% (and gains 0.64 e), In with 5 O has 13% (and gains 0.43 e)", "closest_of_those_metals": "In–In at 2.79 Å, against 3.40 in the perfect film"}, "from_the_chosen_site_Å": 2.53, "film's_change": {"furthest_move": "O by 2.22 Å", "move_over_0.5_Å": "2 O, 1 Zn and 1 In", "bonds_broken": "1 In–O and 1 Zn–O", "bonds_made": "2 In–O and 2 Zn–O"}, "atoms_within_3.5_Å_xyz": "H 0.00 0.00 0.00; O 0.47 0.53 0.67; O -0.65 -1.03 -1.22; Zn 0.33 0.29 -2.34; O -2.21 -0.58 0.98; In 1.28 -1.42 1.78; In 0.92 2.43 -0.37; In -1.05 1.00 2.27; O -0.71 2.05 -1.61; W -2.43 -0.99 -0.75; O 2.06 1.13 -1.85; O -0.12 -0.61 3.10; O -2.87 0.64 -1.38; O -0.26 -2.87 1.69", "H's_wavenumbers_cm⁻¹": [3376, 1050, 880], "trapped_electrons'_Kohn–Sham_level_eV": {"r²SCAN": -0.65, "HSE06": -1.2, "DD-PBE0": -1.9, "HISS": -1.63, "HSE06, relaxed": -1.32}, "formation_energy_eV": {"r²SCAN": 0.21, "HSE06": 0.04, "DD-PBE0": -0.29, "HISS": 0.01, "HSE06, relaxed": 0.01}, "of_which_the_images'_correction_in_r²SCAN_eV": 0.08, "to_add_for_a_free_energy_eV": {"for its H, against 0.05 bar of H₂": {"100 °C": 0.45}}, "relaxed_at_+1,_in_r²SCAN_at_the_lower_cutoff": {"over_the_form_given_at_+1_eV": 0.41, "film's_furthest_atom_from_its_first_place_Å": 1.11}}], "level_(+1/−1)_from_the_conduction_edge_eV": {"r²SCAN": 0.37, "HSE06": 0.17, "DD-PBE0": -0.16, "HISS": -0.05, "HSE06, relaxed": 0.17}, "that_level_with_each_form_at_−1_eV": {"searched as H⁻ on metal": {"r²SCAN": 0.63, "HSE06": 0.41, "DD-PBE0": 0.07, "HISS": 0.03, "HSE06, relaxed": 0.39}, "searched as a hydroxyl beside two trapped electrons": {"r²SCAN": 0.37, "HSE06": 0.17, "DD-PBE0": -0.16, "HISS": -0.05, "HSE06, relaxed": 0.17}}, "that_level_with_the_lower_forms_one_hop_away_eV": {"r²SCAN": 0.23, "HSE06": -0.05, "DD-PBE0": -0.38, "HISS": -0.39, "HSE06, relaxed": -0.06}, "stable_charge_at_the_conduction_edge,_before_any_hop": {"r²SCAN": "+1", "HSE06": "+1", "DD-PBE0": "−1", "HSE06, relaxed": "+1"}, "those_methods_agree_on_it": false, "repeats": [{"method": "Exact exchange with RPA correlation in our DFT code, on r²SCAN's orbitals, with a screening cutoff of 200 eV and at the same k-point and structures. The program warns of so coarse a mesh, but in one InGaZnO₄ cell a 2×2×2 one moved a level and two barriers by under 0.01 eV (about 1% of a barrier). The gap and the edge are G₀W₀'s, on r²SCAN, with a 2×2×2 mesh and a screening cutoff of 100 eV, and the images' correction is r²SCAN's.", "cell's_gap_eV": 3.26, "level_(+1/−1)_with_the_first_form_at_−1,_from_the_conduction_edge_eV": 0.07}], "notes": ["At charge +1, the film doesn't go back once the defect is undone, but in r²SCAN stays 0.06 eV over where it began.", "In the first form at −1, the film doesn't go back once the defect is undone, but in r²SCAN stays 0.06 eV over where it began.", "In HSE06 and relaxed HSE06, the other charge is the stable one after that hop.", "In the second form at −1, the film doesn't go back once the defect is undone, but in r²SCAN stays 0.23 eV over where it began."], "note_on_the_runs": "A run of rough relaxations has up to four, with the time of all and the steps of the longest.", "run_times": ["rough r²SCAN relaxations of a search, in our DFT code, 60 runs (155 to 156 atoms): 81 to 3,145 s each on 4 vCPUs (AMD EPYC, Intel Xeon).", "relaxations with a learned potential, and not DFT, 2 runs (156 atoms): 8 s each on one shared H100.", "r²SCAN relaxation and single point, in our DFT code, 7 runs (155 to 156 atoms): 223 to 629 s each on 8 vCPUs (AMD EPYC, Intel Xeon).", "single points in HSE06, DD-PBE0, HISS, with the search for lower states, in our DFT code (156 atoms): 661 s on 16 vCPUs (AMD EPYC).", "HSE06 relaxation and single point, in our DFT code, 4 runs (155 to 156 atoms): 24 to 35 s each on one H100.", "r²SCAN force constants by finite differences, in our DFT code, 3 runs (156 atoms): 323 to 993 s each on 8 vCPUs (AMD EPYC, Intel Xeon).", "single points in HSE06, DD-PBE0, HISS, with the search for lower states, in our DFT code, 3 runs (155 to 156 atoms): 51 to 60 s each on one H100.", "the molecule H₂ in each method, in our DFT code (2 atoms): 42 s on one H200.", "single point with r²SCAN, then GW, in our DFT code (155 atoms): 45 s on one H100.", "single point with r²SCAN, then the RPA, in our DFT code, 2 runs (156 atoms): 84 to 88 s each on one H100.", "single points in r²SCAN, HSE06, DD-PBE0, HISS, with the search for lower states, in our DFT code (155 atoms): 117 s on one H100.", "single points in HSE06, with the search for lower states, in our DFT code (155 atoms): 39 s on one H100."]}